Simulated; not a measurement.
{"conductor": "Os2Al3 (Os2Al3 type)", "space_group": "I4/mmm (139)", "shape": "a free-standing wire along [100]", "atoms_in_the_bare_cut's_repeat": "Al2Os2", "nominal_diameter_nm_at_r²SCAN's_lattice": 0.47, "series": ["The wires of Os2Al3 (Os2Al3 type) along [100]"], "about": "The ballistic conductance counts the channels that are open along the current, with the atoms at rest. It's the most that this perfect periodic structure could pass, with ideal contacts, and isn't a resistivity: a real line conducts far less once it's longer than a mean free path, and roughness can scatter its surface's states most.", "method": "Plane-wave PAW DFT in VASP, in r²SCAN, PBEsol and RPBE, at 450 eV, with the datasets Al and Os, about 11 Å of vacuum and no dipole correction. The structure is r²SCAN's, and in PBEsol and RPBE it's scaled evenly to that method's own bulk volume, without being relaxed again. The self-consistent run, which gives the work function, has a Gaussian smearing of 0.06 eV, and k-points that span 60 Å or more. In its fixed potential we took the bands and their slopes at 99 k-points in r²SCAN, on a mesh that is 7 times as fine near the Fermi level. Our own script then continued each level linearly across its cell of that mesh, found the chemical potential at 300 K, and averaged the number of open channels over the electrons' energies. The bulk's values are calculated likewise, along the same direction. The nominal diameter and cross-section are those of a cylinder that holds the conductor's atoms at the bulk's mean volume for an atom. The excess energy is at 0 K, over as much of the bulk crystal as its atoms make, with the rest as Os metal. That is a lower bound, as the conductor may form a richer compound before it can stand beside that element. 1 fΩ m² is 10⁻¹⁵ Ω m², and one quantum is 77.5 µS.", "structure_found_by": "Of the round cuts of about this diameter through the crystal, we took the one that breaks the fewest bonds for its girth and keeps near the formula, by a count of bonds and not by DFT. It keeps r²SCAN's bulk lattice along its axis, in the shortest repeat. PBEsol relaxed all its atoms, both as cut and from a shaken start with no symmetry. The shaken one ended no lower, to within 4 meV, so r²SCAN then relaxed the other. Longer repeats and other packings weren't searched, so it needn't be the lowest form, and a real wire might reconstruct or break up. r²SCAN's relaxation has 0.1 eV of smearing, and k-points that span 80 Å or more. With those it also tried a start with parallel moments and one with mixed signs. The cell is 0.030 eV lower with moments, so it was relaxed again with them, and the other methods start from those. Each method's final run also started from larger moments, whose state is taken, with no further relaxation, if it's over 3 meV lower. r²SCAN was also searched again with its final run's settings, from parallel and mixed moments, and the lowest settled state is taken if it's over 3 meV lower, in that method alone and with no further relaxation. Another magnetic order may be lower still.", "tests": "Our sums gave free electrons' exact conductance within 1% in one, two and three dimensions, but they can miscount at a node or a small gap, usually upwards, unless the mesh there is very fine. Several metals' bulk conductances are within about 1% of those that a second code, our DFT code, gave by another method, and CoSi's and CuAl2's within 3%. A finer mesh moved most tested bulks' by at most about 1%. In six wires, of Cu, Ru, Mo, NiAl, CoSi and NbAs, a cutoff of 600 eV, 5 Å more vacuum or denser k-points in the self-consistent run moved r²SCAN's conductance by at most 1.3%, its excess energy by 0.2% and its work function by 0.09 eV (2%). Two other settings matter more. ", "lab_check": "The conductance hasn't been checked against measurements. The work functions missed our check, on 24 clean faces of ten elements, in films of 1.5 nm or more, against Derry, Kern and Worth's recommended values (as arXiv:1902.07811 quotes them). On average r²SCAN's were 0.28 eV (5.9%) off, PBEsol's 0.20 eV (4.2%) and RPBE's 0.41 eV (8.7%), mostly too low, where our mark was 5%. Their changes between faces were 38 to 43% off, against a mark of 35%, though about 89% had the right sign.", "doubts": ["Some of these results are doubtful; see the notes after them."], "results": {"r²SCAN": {"ballistic_conductance_along": {"[100]": {"in_quanta_of_2e2_over_h": 3.3, "per_area_of_the_cross_section_per_fOhm_m2": 1.45, "the_bulk's_per_fOhm_m2": 0.534, "over_the_bulk's": 2.72, "quanta_with_the_chemical_potential_shifted_by_eV": {"-0.2": 3.38, "-0.1": 3.2, "+0.1": 3.49, "+0.2": 3.57}, "percent_in_the_up_spin": 39, "conductivity_over_the_bulk's_if_all_states_had_one_lifetime": 3.24}}, "density_of_states_at_the_chemical_potential_per_eV_and_atom_of_the_conductor": 0.523, "the_bulk's_density_of_states": 0.296, "work_function_eV": 3.85, "excess_energy_eV_per_atom": 2.207, "excess_energy_per_nominal_surface_J_m2": 3.06, "moments_in_the_atoms'_spheres_muB": {"least": -0.02, "most": 0.72, "sum": 1.4}}, "PBEsol": {"lengths_scaled_by": 0.9995, "ballistic_conductance_along": {"[100]": {"in_quanta_of_2e2_over_h": 3.03, "per_area_of_the_cross_section_per_fOhm_m2": 1.33, "the_bulk's_per_fOhm_m2": 0.558, "over_the_bulk's": 2.39, "quanta_with_the_chemical_potential_shifted_by_eV": {"-0.2": 3.12, "-0.1": 3.23, "+0.1": 3.31, "+0.2": 3.64}, "percent_in_the_up_spin": 34, "conductivity_over_the_bulk's_if_all_states_had_one_lifetime": 2.73}}, "density_of_states_at_the_chemical_potential_per_eV_and_atom_of_the_conductor": 0.752, "the_bulk's_density_of_states": 0.339, "work_function_eV": 4.0, "excess_energy_eV_per_atom": 2.282, "excess_energy_per_nominal_surface_J_m2": 3.17, "moments_in_the_atoms'_spheres_muB": {"least": -0.02, "most": 0.58, "sum": 1.12}}, "RPBE": {"lengths_scaled_by": 1.0121, "ballistic_conductance_along": {"[100]": {"in_quanta_of_2e2_over_h": 3.03, "per_area_of_the_cross_section_per_fOhm_m2": 1.3, "the_bulk's_per_fOhm_m2": 0.537, "over_the_bulk's": 2.43, "quanta_with_the_chemical_potential_shifted_by_eV": {"-0.2": 2.98, "-0.1": 2.94, "+0.1": 3.4, "+0.2": 3.75}, "percent_in_the_up_spin": 34, "conductivity_over_the_bulk's_if_all_states_had_one_lifetime": 2.88}}, "density_of_states_at_the_chemical_potential_per_eV_and_atom_of_the_conductor": 0.601, "the_bulk's_density_of_states": 0.349, "work_function_eV": 3.82, "excess_energy_eV_per_atom": 1.937, "excess_energy_per_nominal_surface_J_m2": 2.62, "moments_in_the_atoms'_spheres_muB": {"least": -0.02, "most": 0.64, "sum": 1.23}}, "PBEsol+SOC": {"no_result": "It's magnetic in PBEsol, and we added spin–orbit coupling only where there are no moments."}}, "agreement_on_the_conductance_per_area": {"[100]": {"range_across_methods_as_percent_of_their_mean": 11, "it_is": "above the bulk's in every method"}}, "inside_the_wire": {"about": "In r²SCAN. The shares of the conductance along [100] weigh each state by its projections on the atoms' spheres, which favour d orbitals.", "a_bond_joins_atoms_of_the_ideal_cut_within_A": 3.2, "percent_of_the_bulk's_bonds_lost": 50, "mean_change_in_a_bond's_length_percent": -3.1, "widest_distance_across_between_nuclei_A": 3.0, "percent_of_atoms_that_lost_a_bond": 100, "percent_of_the_conductance_on_those": 100}, "structure_in_r²SCAN": {"repeat_A": [[3.1062, 0.0, 0.0]], "currents'_directions": {"[100]": [1.0, 0.0, 0.0]}, "atoms_A": [["Al", 0.0, 3.525, 4.606], ["Os", 1.553, 4.775, 6.106], ["Os", 1.553, 2.275, 6.105], ["Al", 0.0, 3.525, 7.605]], "their_moments_muB": [-0.02, 0.7, 0.7, -0.02]}, "notes_on_the_results": {"doubts": ["The density hadn't fully settled in the relaxation's last step, so the structure and the moments that are listed with it are less sure.", "It has moments in r²SCAN, unlike the bulk in these runs. r²SCAN tends to overestimate a metal's moments, so they may be too large or spurious."]}, "run_times": ["r²SCAN relaxation of a bulk crystal, in VASP, 4 runs (2 to 5 atoms): 18 to 587 s each on 16 vCPUs (AMD EPYC, Intel Xeon).", "r²SCAN bands of a bulk crystal, in VASP (5 atoms): 2,963 s on 32 vCPUs (AMD EPYC).", "PBEsol relaxation of a bulk crystal, in VASP, 4 runs (2 to 5 atoms): 9 to 147 s each on 16 vCPUs (AMD EPYC, Intel Xeon).", "PBEsol bands of a bulk crystal, in VASP (5 atoms): 611 s on 32 vCPUs (AMD EPYC).", "RPBE relaxation of a bulk crystal, in VASP, 4 runs (2 to 5 atoms): 13 to 230 s each on 16 vCPUs (AMD EPYC, Intel Xeon).", "RPBE bands of a bulk crystal, in VASP (5 atoms): 566 s on 32 vCPUs (AMD EPYC).", "PBEsol bands with spin–orbit coupling of a bulk crystal, in VASP (5 atoms): 3,142 s on 32 vCPUs (Intel Xeon).", "PBEsol relaxation of a wire, in VASP, 2 runs (4 atoms): 35 to 44 s each on 16 vCPUs (AMD EPYC).", "r²SCAN relaxation of a wire, in VASP, 2 runs (4 atoms): 173 to 249 s each on 16 vCPUs (AMD EPYC).", "r²SCAN single point of a wire, in VASP, 5 runs (4 atoms): 85 to 189 s each on 16 vCPUs (AMD EPYC, Intel Xeon).", "r²SCAN relaxation of a wire, in VASP, which ended unfinished (4 atoms): 893 s on 16 vCPUs (AMD EPYC).", "r²SCAN bands of a wire, in VASP (4 atoms): 402 s on 16 vCPUs (AMD EPYC).", "r²SCAN single point of a bulk crystal, in VASP, 2 runs (2 to 5 atoms): 65 to 965 s each on 16 vCPUs (AMD EPYC).", "PBEsol bands of a wire, in VASP (4 atoms): 236 s on 16 vCPUs (AMD EPYC).", "PBEsol single point of a wire, in VASP (4 atoms): 29 s on 16 vCPUs (Intel Xeon).", "PBEsol single point of a bulk crystal, in VASP, 2 runs (2 to 5 atoms): 17 to 366 s each on 16 vCPUs (AMD EPYC, Intel Xeon).", "RPBE bands of a wire, in VASP (4 atoms): 131 s on 16 vCPUs (AMD EPYC).", "RPBE single point of a wire, in VASP (4 atoms): 42 s on 16 vCPUs (AMD EPYC).", "RPBE single point of a bulk crystal, in VASP, 2 runs (2 to 5 atoms): 18 to 613 s each on 16 vCPUs (AMD EPYC)."]}